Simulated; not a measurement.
{"step": "CH2CHCCH2* + O* → CH2CHCCH* + OH*", "face": "Rh(211)", "about": "Part of a network of reactions for the thermal atomic layer deposition of Rh on itself. The slab was cut from the crystal at rev-vdW-DF2's lattice (a = 3.811 Å), and is 8.4 Å thick, with its lowest 50% of atoms held. It has (111) terraces three atoms wide, between (100) steps. In rev-vdW-DF2's tests of this slab with Cl, CO and an adatom, a finer k-mesh than the energies' moved an energy of adsorption by up to 0.02 eV (1.3%), a wider cell (where the site was the same) by 0.006 eV (0.4%), and more held layers by 0.03 eV (1.7%), where the percentages are of those energies' mean size. The clean slab has no moment in rev-vdW-DF2, but r²SCAN+rVV10 has a magnetic state that is 2 meV an atom lower, which isn't used.", "method": "Plane-wave PAW DFT in our DFT code. rev-vdW-DF2 made the structures and vibrations, from starts that learned potentials proposed, and r²SCAN+rVV10, optB88-vdW and RPBE are single points on those structures. optB88-vdW is close kin to rev-vdW-DF2, so their agreement shows little, and RPBE has no dispersion, so it binds large fragments too weakly. A star marks what is adsorbed. Each fragment is alone in its cell on a clean face, where a film that grows is crowded and rough. Energies are electronic, with no zero-point energy unless they say so. The slab is Rh72, with its lowest 36 atoms held, in a cell of 1.07 nm² by 25 Å, with a dipole correction. Its k-mesh is 2×2 shifted for structures and 3×3 for energies, which are extrapolated from a Gaussian smearing of 0.2 eV. Each energy had a search for lower electronic states. rev-vdW-DF2's also tested for a magnet, and the other methods have spin only where it found one. Wavenumbers are with the slab held still, so by the reduced mass the stretch of a bond to one of its atoms is too low, by up to about half where that atom is much the lighter. Reactants and products are each at their lowest found, and apart, from runs that aren't among those timed here. Atoms count as bonded within 1.22 times the sum of their covalent radii plus 0.1 Å, and hollows of different stacking aren't told apart.", "search": "The learned potential PET-MAD began 18 scans and 40 guesses with the bonds half made, and refined the lowest, which it also tried at 24 other places. Another learned potential climbed from 32 copies of the lowest tops. DFT tried 3 of the lowest paths, and a lower one may exist. Moves between sites and conformers are taken to be faster than the step. One calculator jumped between all these structures, which is the likely cause of any warning on its trajectory's energy.", "known_errors": ["Against 15 barriers of small molecules on Ru, Rh, Ir and NiAl, derived from measurements (three are those of functionals that match molecular beams, one of them RPBE), the mean absolute error was 0.41 eV (46% of the mean size) in rev-vdW-DF2, 0.50 (55%) in r²SCAN+rVV10, 0.35 (39%) in optB88-vdW and 0.16 (18%) in RPBE. On average rev-vdW-DF2 put the 7 from the gas 0.56 eV (77%) too low, the 5 splittings on the surface 0.29 eV (31%) too low and the 3 recombinations 0.28 eV (22%) too high. In rev-vdW-DF2, 29 differences between them of over 0.2 eV (0.87 on average) were 58% off, and 86% had the right sign. So rev-vdW-DF2 missed our pass mark (0.2 eV and 25%, with differences under 50% off and 85% right in sign). RPBE met it. Trends between faces are barely tested. No measured case had a halogen, a precursor or a large ligand, or was on Mo or a silicide.", "A random 162 steps were searched again on PET-MAD alone, about three times as hard and from another seed. In rev-vdW-DF2 its top was over 0.1 eV lower (about 14% of a typical barrier) in 24, and that much higher in 11. Only 10 of the lower ones were converged saddles that lead to the products, and those were at most 0.5 eV lower.", "As a test of the program alone, VASP made r²SCAN+rVV10 single points on the same structures for 1099 steps of smaller fragments without spin. Its barriers differed from our DFT code's by a mean 0.004 eV (0.6% of their mean size), and by at most 0.03."], "outcome": "The top is a saddle that was converged on DFT's forces, with a negative curvature along its mode. DFT relaxations from its two sides gave the structures before and after it. Those could stop at 0.05 eV/Å, so either may be a shelf and no true minimum.", "top_above_the_reactants_eV": {"rev-vdW-DF2": 0.93, "r²SCAN+rVV10": 0.94, "optB88-vdW": 0.99, "RPBE": 1.11, "range": "0.18 eV, 18% of their mean size (0.06 eV without RPBE)"}, "reaction_energy_eV": {"rev-vdW-DF2": -0.61, "r²SCAN+rVV10": -0.76, "optB88-vdW": -0.54, "RPBE": -0.58, "range": "0.22 eV, 35% of their mean size (0.22 eV without RPBE)", "signs": "agree"}, "rates": {"about": "By transition-state theory, at kT/h over the highest in free energy of the top and the two sides, with no tunnelling, diffusion or count of equivalent paths. Where two fragments meet, a constant is per site, and is to be multiplied by both coverages. The adsorbate's atoms vibrate harmonically on a rigid slab, with imaginary modes and those under 50 cm⁻¹ raised to that, which understates the entropy of what is loosely bound.", "°C": [200, 300, 400], "forward": {"rev-vdW-DF2_zero_point_change_to_the_top_eV": -0.13, "rev-vdW-DF2_prefactor_over_the_top_at_300_°C_per_s": "3.7e+12", "log10_rate_constant_per_s": {"rev-vdW-DF2": [4.0, 5.5, 6.6], "r²SCAN+rVV10": [3.8, 5.4, 6.5], "optB88-vdW": [3.4, 5.0, 6.2], "RPBE": [2.0, 3.9, 5.2], "range": [2.0, 1.6, 1.4], "range_without_RPBE": [0.6, 0.5, 0.4]}}, "backward": {"rev-vdW-DF2_zero_point_change_to_the_top_eV": -0.14, "rev-vdW-DF2_prefactor_over_the_top_at_300_°C_per_s": "3.0e+12", "log10_rate_constant_per_s": {"rev-vdW-DF2": [-2.5, 0.1, 2.0], "r²SCAN+rVV10": [-4.3, -1.3, 0.7], "optB88-vdW": [-2.3, 0.3, 2.1], "RPBE": [-4.1, -1.2, 0.9], "range": [2.0, 1.6, 1.4], "range_without_RPBE": [2.0, 1.6, 1.4]}}}, "in_rev-vdW-DF2": {"apart": {"CH2CHCCH2*": "C to 1 Rh (×3); C to 2 Rh", "O*": "O to 2 Rh", "CH2CHCCH*": "C to 2 Rh (×2); C to 1 Rh (×2)", "OH*": "O to 2 Rh"}, "along_the_path": {"before": {"eV_against_the_top_on_the_structures_mesh": -0.76, "parting_C1–H2_Å": 1.1, "forming_H2–O10_Å": 2.59, "bonded": "C to 1 Rh (×3); C to 2 Rh; O to 2 Rh"}, "top": {"eV_against_the_top_on_the_structures_mesh": 0.0, "parting_C1–H2_Å": 1.37, "forming_H2–O10_Å": 1.28, "bonded": "C to 1 Rh (×3); C to 2 Rh; O to 2 Rh"}, "after": {"eV_against_the_top_on_the_structures_mesh": -1.21, "parting_C1–H2_Å": 3.59, "forming_H2–O10_Å": 0.98, "bonded": "C to 2 Rh (×2); C to 1 Rh (×2); O to 2 Rh"}}, "at_the_top": {"bonds_to_the_slab_Å": {"C1–Rh(s)": [2.02], "C4–Rh(s)": [2.12, 2.13], "C5–Rh(s)": [2.28], "C7–Rh(s)": [2.08], "O10–Rh(s)": [1.92, 2.05]}, "own_bonds_Å": {"C1–H2": 1.37, "C1–C4": 1.44, "C4–C5": 1.47, "C5–C7": 1.45}, "bader_charge_e": -0.93, "bader_charges_e": {"C1": -0.27, "C4": -0.2, "C5": -0.08, "C7": -0.12, "O10": -0.82}, "work_function_eV": {"clean": 5.15, "with_it": 4.86}, "d_band_centre_of_the_bonded_atoms_when_clean_eV": -1.73, "largest_move_of_a_slab_atom_Å": 0.25, "wavenumbers_cm-1": "1549i 156 171 218 288 346 366 379 414 472 476 574 614 648 736 815 890 950 973 1076 1116 1128 1190 1283 1326 1388 2924 2937 2971 3006", "structure_Å": "C1 0.00 0.00 0.99; H2 -0.25 -1.34 1.14; H3 0.39 0.32 1.97; C4 -1.33 0.36 0.59; C5 -2.48 -0.08 1.39; H6 -2.19 -0.64 2.30; C7 -3.75 0.60 1.47; H8 -4.33 0.39 2.39; H9 -3.76 1.67 1.21; O10 -0.95 -2.41 1.24; Rh(s) 1.18 0.39 -0.61; Rh(s) -1.30 -0.41 -1.39; Rh(s) -0.99 2.10 -0.58; Rh(s) -2.64 -2.00 0.17; Rh(s) -4.80 -0.44 0.00; Rh(s) -0.55 -3.87 0.05"}}, "run_times": ["a search for a fragment's poses with the learned potential PET-MAD (81 atoms): 670 s on 16 vCPUs (Intel Xeon).", "a search for a step's saddles with the learned potential PET-MAD (82 atoms): 676 s on 16 vCPUs (Intel Xeon).", "rev-vdW-DF2 search for a saddle and its ends in our DFT code, with the learned potential PET-MAD choosing the steps (82 atoms): 1,564 s on 16 vCPUs (Intel Xeon).", "rev-vdW-DF2 relaxation of a slab in our DFT code (72 atoms): 34 s on 16 vCPUs (AMD EPYC).", "rev-vdW-DF2 single point on a slab in our DFT code, with a search for lower electronic states, 3 runs (72 to 82 atoms): 25 to 971 s each on 16 vCPUs (AMD EPYC, Intel Xeon).", "r²SCAN+rVV10 single point on a slab in our DFT code, with a search for lower electronic states, 2 runs (72 to 82 atoms): 122 to 188 s each on 16 vCPUs (AMD EPYC).", "optB88-vdW single point on a slab in our DFT code, with a search for lower electronic states, 2 runs (72 to 82 atoms): 38 to 54 s each on 16 vCPUs (AMD EPYC).", "RPBE single point on a slab in our DFT code, with a search for lower electronic states, 2 runs (72 to 82 atoms): 29 to 141 s each on 16 vCPUs (AMD EPYC, Intel Xeon).", "searches for saddles and their ends with a learned potential, and not DFT (82 atoms): 23 s on one shared H100.", "rev-vdW-DF2 force constants of an adsorbate by finite differences in our DFT code, 2 runs (82 atoms): 441 to 466 s each on 16 vCPUs (AMD EPYC)."]}